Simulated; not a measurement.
{"formula": "HfAg", "space_group": "P4/nmm", "property": "relaxed structure and ground state", "method": {"name": "rVV10", "program": "VASP 6.6.1", "in_general": "The crystal is relaxed with density functional theory in VASP, a plane-wave PAW code, using rVV10, a nonlocal van der Waals functional, with spin. DFT starts from a learned potential's guess (PET-MAD or PET-OMat) where that lies near the starting structure, and from the starting structure too where the guess goes far. A few collinear magnetic orders are tried wherever a moment survives, and the relaxation keeps the starting symmetry unless such an order lowers it. All this is at 0 K, for perfectly ordered crystals, without zero-point energy, spin–orbit coupling or a Hubbard U. VASP gives the energies, forces and stresses, and our own optimiser moves the atoms and the cell, with the stress corrected for the finite cutoff."}, "structure": {"origin_choice": 2, "cell": {"a": 3.459, "c": 6.671}, "sites": [["Hf", "2c", 0.25, 0.25, 0.1399], ["Ag", "2c", 0.25, 0.25, 0.6165]], "relaxed_in": "rVV10", "starting_structure": "a calculated one from the Materials Project", "before_relaxation": {"space_group": "P4/nmm", "origin_choice": 2, "cell": {"a": 3.422, "c": 6.572}, "sites": [["Hf", "2c", 0.25, 0.25, 0.1415], ["Ag", "2c", 0.25, 0.25, 0.6159]]}}, "values": {"volume_Å3_per_atom": 19.95, "density_g_per_cm3": 11.92, "formation_energy_eV_per_atom": -0.116, "band_gap_eV": 0.0, "magnetic_order": "none"}, "notes_on_the_results": {"notes": ["Relaxed HfAg: space group P4/nmm, 4 atoms in the primitive cell, 19.95 Å³ per atom, 11.92 g/cm³", "Neighbours: Hf has 6 Ag (4 at 2.94, 1 at 3.18 and 1 at 3.49 Å) and 8 Hf (4 at 3.08 and 4 at 3.46 Å). Ag has 4 Ag at 2.90 Å and 6 Hf (4 at 2.94, 1 at 3.18 and 1 at 3.49 Å) [4 more Ag at 3.46 Å].", "Formation energy: −0.116 eV per atom, from hcp Hf (space group P6_3/mmc) and fcc Ag (space group Fm-3m).", "Magnetism: no moments. No lower state came from starting with parallel spins.", "Band gap (rVV10): none, so it is a metal. The density of states at the Fermi level, averaged over about 0.1 eV, is 0.55 per eV per atom."]}, "run_times": {"this_calculation": ["VASP, rVV10 single point, 3 runs (4 atoms, light settings): from 13 s (294 k-points) to 49 s (294 k-points, spin-polarised) on 16 vCPUs, summing to 90 s.", "The learned potential PET-OMat, finite-difference Hessian to precondition DFT's relaxation, 2 runs (4 atoms): 12 to 16 s each on 4 vCPUs (AMD EPYC).", "VASP, rVV10 relaxation, 2 runs (4 atoms, 4 steps): 99 s (216 k-points) and 3.7 min (1,352 k-points) on 16 vCPUs (AMD EPYC).", "VASP, rVV10 single point with band energies (4 atoms, 512 k-points, bands at 148 k-points): 50 s on 16 vCPUs (AMD EPYC).", "Together these used 2.1 vCPU-hours."]}}